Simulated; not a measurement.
{"formula": "Ba2Zn3Al", "space_group": "Fmmm", "property": "Bader charges", "method": {"name": "r²SCAN, with Bader's analysis of the density", "program": "our DFT code", "known_error": "In our tests on over 100 crystals, our DFT code's and VASP's mean charges of an element differed by 0.01 e in the median, and by about 0.3 e at most, in perchlorates, where our DFT code's match a calculation with all the electrons."}, "notes": ["Sites are numbered by element in the order of the structure's list, and are given only where an element's atoms differ by 0.05 e or more.", "A Bader charge is not an oxidation state: in a salt it's usually smaller, and in an alloy it also counts how the atoms share the space.", "Our own script averages the atoms' charges, and gives any maximum of the density on a bond between two like atoms of a non-metal or metalloid to those atoms.", "Electrons between the atoms, as in an electride, count as an atom's unless the density has a maximum there."], "caution": "The crystal's structure or ground state is in some doubt; see the notes after the results.", "structure": {"cell": {"a": 10.103, "b": 8.988, "c": 15.543}, "sites": [["Ba", "8f", 0.25, 0.25, 0.25], ["Ba", "8g", 0.2349, 0, 0], ["Zn", "8i", 0, 0, 0.1688], ["Zn", "16m", 0, 0.2536, 0.0829], ["Al", "8i", 0, 0, 0.3357]], "relaxed_in": "r²SCAN", "starting_structure": "a guess, made by putting other elements into a known structure and scaling its cell"}, "values": {"mean_charges_e": {"Ba": 1.18, "Zn": -0.76, "Al": -0.07}, "charges_of_unlike_sites_e": {"Zn1": -0.71, "Zn2": -0.79}, "mean_basin_volumes_Å3": {"Ba": 31.1, "Zn": 29.0, "Al": 27.3}}, "ground_state": {"method": "r²SCAN", "program": "our DFT code", "energy_above_hull_meV_per_atom": 61, "magnetic_order": "none"}, "notes_on_the_results": {"notes": ["The remaining notes are on the crystal's structure and ground state.", "The crystal's relaxation moved far from the starting structure.", "Another structure of this formula, one from Alexandria in space group Cm, lies 30 meV per atom below the crystal."]}, "run_times": {"this_property": ["Our DFT code, r²SCAN single point with Bader charges (12 atoms, 256 k-points): 16 s on 16 vCPUs (Intel Xeon)."]}}